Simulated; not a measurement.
{"formula": "LiMg2InSe4", "space_group": "Pmn2_1", "property": "point defect", "of": {"defect": "N on Se's site", "site": ["Se", "2a", 0, 0.8313, 0.1171]}, "method": {"name": "HSE06 supercell at one k-point, with the atoms held where r²SCAN+rVV10 left them after a search in PBEsol, and corrected for its size", "program": "VASP 6.6.1, with our DFT code for the band gap and the permittivities, and pydefect 0.10.1 for the correction"}, "notes": ["Charges from +3 to −1 were calculated, in a supercell of 48 atoms whose images lie 9.9 Å apart. There, at one mean-value k-point, away from Γ, VASP relaxed 22 defect structures with PBEsol, and then, with r²SCAN+rVV10, the best at each charge that the defect held. A relaxation stops, often at its first step in the second functional, once it is predicted to gain under 4 meV more in the first or 8 meV in the second, and that gain is counted. One that runs out of steps may have up to 50 meV left. The size correction (after Kumagai and Oba) uses a static permittivity of 7.0 to 7.6 by axis. Of three sites it is on the one that is lowest at a charge of −1, by 0.02 and 0.04 eV in PBEsol. Its other charges were started only there, and on another site its levels may differ.", "Only the nearest neighbours are listed, so longer bonds may be left out.", "The remaining notes are on the crystal's structure and ground state.", "The gap in r²SCAN+rVV10 is typically 20 to 30% too narrow, by our tests."], "caution": "Some of these results are doubtful; see the notes after them.", "structure": {"cell": {"a": 8.431, "b": 7.248, "c": 6.813}, "sites": [["Li", "2a", 0, 0.1624, 0], ["Mg", "4b", 0.2486, 0.3324, 0.4988], ["In", "2a", 0, 0.8309, 0.4977], ["Se", "2a", 0, 0.1668, 0.6269], ["Se", "2a", 0, 0.8313, 0.1171], ["Se", "4b", 0.246, 0.3326, 0.1211]], "relaxed_in": "r²SCAN+rVV10", "starting_structure": "a calculated one from the Alexandria database"}, "values": {"host_band_gap_eV": 3.11, "stable_charges": null, "transition_levels": [{"charges": "+3/0", "above_valence_band_eV": null, "below_conduction_band_eV": null}, {"charges": "0/-1", "above_valence_band_eV": 0.99, "below_conduction_band_eV": 2.12}]}, "ground_state": {"method": "r²SCAN+rVV10", "program": "our DFT code", "energy_above_hull_meV_per_atom": 13, "magnetic_order": "none"}, "notes_on_the_results": {"notes": ["VASP then ran HSE06 on five of the defect's structures and on the perfect cell, with the atoms held. Those are the states that were stable in r²SCAN or might become so, and the hybrid hasn't tested any other charge. The valence-band top is the perfect cell's highest level, moved by r²SCAN's step from its k-point to the true top, and the gap of 3.1 eV is HSE06's by our DFT code.", "The study in r²SCAN has these doubts. The closed shell at a charge of +1 came out unstable beside a stable open one, from whose structure it wasn't started. So a lower form or spin of it may have been missed, and its energy and levels aren't settled. The hybrid ran only on its structures, so a level beside a charge of +1 isn't settled here either.", "As the Fermi level rises through the gap, the defect's charge seems to go from +3 to 0, then −1. (+3/0) isn't settled, and came out 0.20 eV above the valence-band top and 2.91 eV below the conduction-band bottom. It takes more than one electron at once (negative U), and there the charge +2 lies 0.04 eV higher and +1 lies 0.57 eV higher. (0/−1) lies 0.99 eV above the valence-band top and 2.12 eV below the conduction-band bottom.", "Counting from the valence-band top, the study from r²SCAN+rVV10's energies, in the same gap, has (+3/0) at 0.06 eV; (0/−1) at 0.94 eV. Not all of that study's levels are settled.", "At a charge of −1, it has 1 Li at 2.02 Å, 2 Mg at 2.02 Å and 1 In at 2.11 Å, where Se had 1 Li at 2.53 Å, 2 Mg at 2.56 Å and 1 In at 2.59 Å. At a charge of 0, with one unpaired electron and 83% of the atoms' spin on one N, it has 2 Mg at 2.09 Å, 1 In at 2.17 Å and 1 Li at 2.40 Å, where Se had 1 Li at 2.53 Å, 2 Mg at 2.56 Å and 1 In at 2.59 Å, and lies 0.3 Å off the site. At a charge of +3, it has 1 Se at 1.81 Å, 2 Mg at 2.10 Å and 1 Li at 2.15 Å, where Se had 1 Li at 2.53 Å, 2 Mg at 2.56 Å and 1 In at 2.59 Å (of which 1 In is now 4.62 Å away), and lies 0.8 Å off the site, and one Se atom has moved 2.1 Å towards the defect's site, and two Se have formed a bond of 2.57 Å.", "That near the valence-band top, and at so high a charge, (+3/0) may not lie in the gap at all, given the error of the correction for the cell's size.", "HSE06 often makes so wide a gap too narrow, by a few tenths of an eV or, in the widest, by over 2 eV, so levels may lie further from one edge or both than is given, and one just inside the true gap may be missed."], "on_the_method": {"known_error": "Only two deep acceptors' levels were checked, which were 0.06 and 0.13 eV deeper than measured."}}, "run_times": {"this_property": ["Our DFT code, r²SCAN single point, 2 runs (16 atoms): 16 s (24 k-points) and 33 s (96 k-points) on 4 vCPUs (Intel Xeon).", "Our DFT code, r²SCAN single point with band energies (16 atoms, 24 k-points, bands at 54 k-points): 28 s on 16 vCPUs (Intel Xeon).", "Our DFT code, r²SCAN single point with band energies, 2 runs (16 atoms, bands at 4 k-points): 20 s (24 k-points) and 26 s (54 k-points) on 4 vCPUs (Intel Xeon).", "Our DFT code, HSE06 single point with band energies (16 atoms, 36 k-points, bands at 2 k-points): 3.5 min on 16 vCPUs (Intel Xeon).", "Our DFT code, r²SCAN DFPT Γ-point phonons, permittivity and Born charges with their ground state (16 atoms, 36 k-points, further k-points of its own for the field's response): 2.1 min on 16 vCPUs (Intel Xeon).", "pydefect, finite-size charge corrections, 27 runs: 2 to 3 s each on 4 vCPUs (AMD EPYC), summing to 65 s.", "Its runs, timed or not, include those on the perfect crystal, and the semilocal search for the defect's structures."]}}